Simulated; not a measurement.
{"series": "Core levels after adsorption of SiH3(NiPr2) on the close-packed faces of bare metals", "what_changes": "the metal", "about": "These values are gathered from the members' own records, and the series may have further members that aren't given here. A pair of members is compared in the methods that have both. The methods disagree on it if two put it in opposite orders, each by more than any stated margin, and it's otherwise too close to tell if one is within that margin. Signs are counted likewise. A percentage is null where the mean size is within the margin. Agreement between methods doesn't show that they're right.", "quantities": [{"quantity": "Si 2p3/2 binding energy from the Fermi level, in eV", "methods_and_checks": ["Plane-wave PAW DFT in VASP 6.6.1, as the difference of total energies with and without a core hole, corrected on a surface for the hole's periodic images. Each functional takes the same structure, which r²SCAN+rVV10 in our DFT code relaxed, mostly from a learned potential's proposal. Each element's binding energies are tied to one measured line, so the functionals' agreement on their size shows little, and it's their changes between members that test them. The runs have a frozen core, and on our test molecules r²SCAN's 2p shifts of Al, Si, P and S were on average 6 to 7% larger than all-electron PySCF's, by up to 0.6 eV, and some metals' were off by as large a share or more. A small shift whose initial- and final-state parts nearly cancel can be off by a larger one. A member with unlike atoms of an element gives the sort that its note names. Unless the quantity names an element, that atom can be of another element from one member to the next, as the one that binds comes first. Outside metals each face has its own zero, its vacuum level, so a change of binding energy between faces includes that of their potentials, and spectra wouldn't show it as it stands. Members can differ in their site and coverage, and their own records have the known errors."], "members": [{"member": "bare Cu(111)", "note": "2p3/2 of Si in SiH3(NiPr2), bonded to 3 H and N, and to 2 Cu of the surface; its sort is unchecked against measurements", "r²SCAN": 100.46, "RPBE": 100.47, "PBEsol": 100.44}, {"member": "bare Mo(110)", "note": "2p3/2 of Si in SiH3(NiPr2), bonded to 3 H and N, and to 3 Mo of the surface; its sort is unchecked against measurements", "r²SCAN": 100.38, "RPBE": 100.39, "PBEsol": 100.39}, {"member": "bare Ru(0001)", "note": "2p3/2 of Si in SiH3(NiPr2), bonded to 3 H and N; its own record has a doubt; its sort is unchecked against measurements. With a hole in every cell the work function is under 2 eV, so the species probably draws too many electrons.", "r²SCAN": 101.04, "RPBE": 101.05, "PBEsol": 100.88}, {"member": "bare Rh(111)", "note": "2p3/2 of Si in SiH3(NiPr2) (which has no bond to the surface), bonded to 3 H and N; its own record has a doubt; its sort is unchecked against measurements. With a hole in every cell the work function is under 2 eV, so the species probably draws too many electrons.", "r²SCAN": 101.07, "RPBE": 101.05, "PBEsol": 100.85}, {"member": "bare W(110)", "note": "2p3/2 of Si in SiH3(NiPr2), bonded to N and 3 H, and to 3 W of the surface; its own record has a doubt; its sort is unchecked against measurements", "r²SCAN": 100.36, "RPBE": 100.38, "PBEsol": 100.38}, {"member": "bare Ir(111)", "note": "2p3/2 of Si in SiH3(NiPr2) (which has no bond to the surface), bonded to 3 H and N; its own record has a doubt; its sort is unchecked against measurements. With a hole in every cell the work function is under 2 eV, so the species probably draws too many electrons.", "r²SCAN": 100.54, "RPBE": 100.63, "PBEsol": 100.47}], "agreement": {"margin": 0.1, "all methods": {"on_each_member's_sign": {"agree": 6, "disagree": 0}, "on_each_pair's_order": {"agree": 8, "disagree": 0, "too_close_to_tell": 7}}, "RPBE against r²SCAN": {"on_each_member's_sign": {"agree": 6, "disagree": 0}, "on_each_pair's_order": {"agree": 10, "disagree": 0, "too_close_to_tell": 5}, "mean_difference": 0.02, "mean_absolute_difference_as_percent_of_the_mean_size": 0.0, "mean_absolute_difference_in_changes_between_members_as_percent_of_their_mean_size": 10.3}, "PBEsol against r²SCAN": {"on_each_member's_sign": {"agree": 6, "disagree": 0}, "on_each_pair's_order": {"agree": 8, "disagree": 0, "too_close_to_tell": 7}, "mean_difference": -0.0733, "mean_absolute_difference_as_percent_of_the_mean_size": 0.1, "mean_absolute_difference_in_changes_between_members_as_percent_of_their_mean_size": 31.4}}}, {"quantity": "shift from free SiH3(NiPr2)'s Si bonded to 3 H and N, in eV", "methods_and_checks": ["Plane-wave PAW DFT in VASP 6.6.1, as the difference of total energies with and without a core hole, corrected on a surface for the hole's periodic images. Each functional takes the same structure, which r²SCAN+rVV10 in our DFT code relaxed, mostly from a learned potential's proposal. Each element's binding energies are tied to one measured line, so the functionals' agreement on their size shows little, and it's their changes between members that test them. The runs have a frozen core, and on our test molecules r²SCAN's 2p shifts of Al, Si, P and S were on average 6 to 7% larger than all-electron PySCF's, by up to 0.6 eV, and some metals' were off by as large a share or more. A small shift whose initial- and final-state parts nearly cancel can be off by a larger one. A member with unlike atoms of an element gives the sort that its note names. Unless the quantity names an element, that atom can be of another element from one member to the next, as the one that binds comes first. Outside metals each face has its own zero, its vacuum level, so a change of binding energy between faces includes that of their potentials, and spectra wouldn't show it as it stands. Members can differ in their site and coverage, and their own records have the known errors."], "members": [{"member": "bare Cu(111)", "note": "2p3/2 of Si in SiH3(NiPr2), bonded to 3 H and N, and to 2 Cu of the surface; counted from free SiH3(NiPr2)'s Si bonded to 3 H and N; its sort is unchecked against measurements", "r²SCAN": -1.1, "RPBE": -1.27, "PBEsol": -1.02}, {"member": "bare Mo(110)", "note": "2p3/2 of Si in SiH3(NiPr2), bonded to 3 H and N, and to 3 Mo of the surface; counted from free SiH3(NiPr2)'s Si bonded to 3 H and N; its sort is unchecked against measurements", "r²SCAN": -1.4, "RPBE": -1.51, "PBEsol": -1.26}, {"member": "bare Ru(0001)", "note": "2p3/2 of Si in SiH3(NiPr2), bonded to 3 H and N; counted from free SiH3(NiPr2)'s Si bonded to 3 H and N; its own record has a doubt; its sort is unchecked against measurements. With a hole in every cell the work function is under 2 eV, so the species probably draws too many electrons.", "r²SCAN": -0.33, "RPBE": -0.44, "PBEsol": -0.33}, {"member": "bare Rh(111)", "note": "2p3/2 of Si in SiH3(NiPr2) (which has no bond to the surface), bonded to 3 H and N; counted from free SiH3(NiPr2)'s Si bonded to 3 H and N; its own record has a doubt; its sort is unchecked against measurements. With a hole in every cell the work function is under 2 eV, so the species probably draws too many electrons.", "r²SCAN": -0.21, "RPBE": -0.33, "PBEsol": -0.24}, {"member": "bare W(110)", "note": "2p3/2 of Si in SiH3(NiPr2), bonded to N and 3 H, and to 3 W of the surface; counted from free SiH3(NiPr2)'s Si bonded to 3 H and N; its own record has a doubt; its sort is unchecked against measurements", "r²SCAN": -1.14, "RPBE": -1.29, "PBEsol": -1.09}, {"member": "bare Ir(111)", "note": "2p3/2 of Si in SiH3(NiPr2) (which has no bond to the surface), bonded to 3 H and N; counted from free SiH3(NiPr2)'s Si bonded to 3 H and N; its own record has a doubt; its sort is unchecked against measurements. With a hole in every cell the work function is under 2 eV, so the species probably draws too many electrons.", "r²SCAN": -0.31, "RPBE": -0.37, "PBEsol": -0.27}], "agreement": {"margin": 0.1, "all methods": {"on_each_member's_sign": {"agree": 6, "disagree": 0}, "on_each_pair's_order": {"agree": 11, "disagree": 0, "too_close_to_tell": 4}}, "RPBE against r²SCAN": {"on_each_member's_sign": {"agree": 6, "disagree": 0}, "on_each_pair's_order": {"agree": 12, "disagree": 0, "too_close_to_tell": 3}, "mean_difference": -0.12, "mean_absolute_difference_as_percent_of_the_mean_size": 16.0, "mean_absolute_difference_in_changes_between_members_as_percent_of_their_mean_size": 7.4}, "PBEsol against r²SCAN": {"on_each_member's_sign": {"agree": 6, "disagree": 0}, "on_each_pair's_order": {"agree": 11, "disagree": 0, "too_close_to_tell": 4}, "mean_difference": 0.0467, "mean_absolute_difference_as_percent_of_the_mean_size": 7.6, "mean_absolute_difference_in_changes_between_members_as_percent_of_their_mean_size": 11.9}}}, {"quantity": "N 1s binding energy from the Fermi level, in eV", "methods_and_checks": ["Plane-wave PAW DFT in VASP 6.6.1, as the difference of total energies with and without a core hole, corrected on a surface for the hole's periodic images. Each functional takes the same structure, which r²SCAN+rVV10 in our DFT code relaxed, mostly from a learned potential's proposal. Each element's binding energies are tied to one measured line, so the functionals' agreement on their size shows little, and it's their changes between members that test them. The runs have a frozen core, and on our test molecules r²SCAN's 2p shifts of Al, Si, P and S were on average 6 to 7% larger than all-electron PySCF's, by up to 0.6 eV, and some metals' were off by as large a share or more. A small shift whose initial- and final-state parts nearly cancel can be off by a larger one. A member with unlike atoms of an element gives the sort that its note names. Unless the quantity names an element, that atom can be of another element from one member to the next, as the one that binds comes first. Outside metals each face has its own zero, its vacuum level, so a change of binding energy between faces includes that of their potentials, and spectra wouldn't show it as it stands. Members can differ in their site and coverage, and their own records have the known errors."], "members": [{"member": "bare Cu(111)", "note": "1s of N in SiH3(NiPr2), bonded to 2 C and Si; its sort is unchecked against measurements", "r²SCAN": 398.08, "RPBE": 398.11, "PBEsol": 398.18}, {"member": "bare Mo(110)", "note": "1s of N in SiH3(NiPr2), bonded to 2 C and Si, and to Mo of the surface; its sort is unchecked against measurements", "r²SCAN": 398.64, "RPBE": 398.66, "PBEsol": 398.79}, {"member": "bare Ru(0001)", "note": "1s of N in SiH3(NiPr2), bonded to 2 C and Si; its sort is unchecked against measurements", "r²SCAN": 398.22, "RPBE": 398.23, "PBEsol": 398.26}, {"member": "bare Rh(111)", "note": "1s of N in SiH3(NiPr2) (which has no bond to the surface), bonded to 2 C and Si; its own record has a doubt; its sort is unchecked against measurements. With a hole in every cell the work function is under 2 eV, so the species probably draws too many electrons.", "r²SCAN": 397.91, "RPBE": 397.92, "PBEsol": 397.92}, {"member": "bare W(110)", "note": "1s of N in SiH3(NiPr2), bonded to 2 C and Si; its own record has a doubt; its sort is unchecked against measurements", "r²SCAN": 397.99, "RPBE": 398.06, "PBEsol": 398.18}, {"member": "bare Ir(111)", "note": "1s of N in SiH3(NiPr2) (which has no bond to the surface), bonded to 2 C and Si; its sort is unchecked against measurements", "r²SCAN": 397.35, "RPBE": 397.45, "PBEsol": 397.5}], "agreement": {"margin": 0.1, "all methods": {"on_each_member's_sign": {"agree": 6, "disagree": 0}, "on_each_pair's_order": {"agree": 11, "disagree": 0, "too_close_to_tell": 4}}, "RPBE against r²SCAN": {"on_each_member's_sign": {"agree": 6, "disagree": 0}, "on_each_pair's_order": {"agree": 13, "disagree": 0, "too_close_to_tell": 2}, "mean_difference": 0.04, "mean_absolute_difference_as_percent_of_the_mean_size": 0.0, "mean_absolute_difference_in_changes_between_members_as_percent_of_their_mean_size": 8.6}, "PBEsol against r²SCAN": {"on_each_member's_sign": {"agree": 6, "disagree": 0}, "on_each_pair's_order": {"agree": 11, "disagree": 0, "too_close_to_tell": 4}, "mean_difference": 0.107, "mean_absolute_difference_as_percent_of_the_mean_size": 0.0, "mean_absolute_difference_in_changes_between_members_as_percent_of_their_mean_size": 17.1}}}, {"quantity": "shift from free SiH3(NiPr2)'s N bonded to 2 C and Si, in eV", "methods_and_checks": ["Plane-wave PAW DFT in VASP 6.6.1, as the difference of total energies with and without a core hole, corrected on a surface for the hole's periodic images. Each functional takes the same structure, which r²SCAN+rVV10 in our DFT code relaxed, mostly from a learned potential's proposal. Each element's binding energies are tied to one measured line, so the functionals' agreement on their size shows little, and it's their changes between members that test them. The runs have a frozen core, and on our test molecules r²SCAN's 2p shifts of Al, Si, P and S were on average 6 to 7% larger than all-electron PySCF's, by up to 0.6 eV, and some metals' were off by as large a share or more. A small shift whose initial- and final-state parts nearly cancel can be off by a larger one. A member with unlike atoms of an element gives the sort that its note names. Unless the quantity names an element, that atom can be of another element from one member to the next, as the one that binds comes first. Outside metals each face has its own zero, its vacuum level, so a change of binding energy between faces includes that of their potentials, and spectra wouldn't show it as it stands. Members can differ in their site and coverage, and their own records have the known errors."], "members": [{"member": "bare Cu(111)", "note": "1s of N in SiH3(NiPr2), bonded to 2 C and Si; counted from free SiH3(NiPr2)'s N bonded to 2 C and Si; its sort is unchecked against measurements", "r²SCAN": -0.7, "RPBE": -0.88, "PBEsol": -0.7}, {"member": "bare Mo(110)", "note": "1s of N in SiH3(NiPr2), bonded to 2 C and Si, and to Mo of the surface; counted from free SiH3(NiPr2)'s N bonded to 2 C and Si; its sort is unchecked against measurements", "r²SCAN": -0.36, "RPBE": -0.49, "PBEsol": -0.28}, {"member": "bare Ru(0001)", "note": "1s of N in SiH3(NiPr2), bonded to 2 C and Si; counted from free SiH3(NiPr2)'s N bonded to 2 C and Si; its sort is unchecked against measurements", "r²SCAN": -0.36, "RPBE": -0.49, "PBEsol": -0.37}, {"member": "bare Rh(111)", "note": "1s of N in SiH3(NiPr2) (which has no bond to the surface), bonded to 2 C and Si; counted from free SiH3(NiPr2)'s N bonded to 2 C and Si; its own record has a doubt; its sort is unchecked against measurements. With a hole in every cell the work function is under 2 eV, so the species probably draws too many electrons.", "r²SCAN": -0.59, "RPBE": -0.7, "PBEsol": -0.6}, {"member": "bare W(110)", "note": "1s of N in SiH3(NiPr2), bonded to 2 C and Si; counted from free SiH3(NiPr2)'s N bonded to 2 C and Si; its own record has a doubt; its sort is unchecked against measurements", "r²SCAN": -0.73, "RPBE": -0.85, "PBEsol": -0.71}, {"member": "bare Ir(111)", "note": "1s of N in SiH3(NiPr2) (which has no bond to the surface), bonded to 2 C and Si; counted from free SiH3(NiPr2)'s N bonded to 2 C and Si; its sort is unchecked against measurements", "r²SCAN": -0.72, "RPBE": -0.79, "PBEsol": -0.67}], "agreement": {"margin": 0.1, "all methods": {"on_each_member's_sign": {"agree": 6, "disagree": 0}, "on_each_pair's_order": {"agree": 9, "disagree": 0, "too_close_to_tell": 6}}, "RPBE against r²SCAN": {"on_each_member's_sign": {"agree": 6, "disagree": 0}, "on_each_pair's_order": {"agree": 10, "disagree": 0, "too_close_to_tell": 5}, "mean_difference": -0.123, "mean_absolute_difference_as_percent_of_the_mean_size": 21.4, "mean_absolute_difference_in_changes_between_members_as_percent_of_their_mean_size": 20.4}, "PBEsol against r²SCAN": {"on_each_member's_sign": {"agree": 6, "disagree": 0}, "on_each_pair's_order": {"agree": 9, "disagree": 0, "too_close_to_tell": 6}, "mean_difference": 0.0217, "mean_absolute_difference_as_percent_of_the_mean_size": 4.9, "mean_absolute_difference_in_changes_between_members_as_percent_of_their_mean_size": 21.4}}}, {"quantity": "C 1s binding energy from the Fermi level, in eV", "methods_and_checks": ["Plane-wave PAW DFT in VASP 6.6.1, as the difference of total energies with and without a core hole, corrected on a surface for the hole's periodic images. Each functional takes the same structure, which r²SCAN+rVV10 in our DFT code relaxed, mostly from a learned potential's proposal. Each element's binding energies are tied to one measured line, so the functionals' agreement on their size shows little, and it's their changes between members that test them. The runs have a frozen core, and on our test molecules r²SCAN's 2p shifts of Al, Si, P and S were on average 6 to 7% larger than all-electron PySCF's, by up to 0.6 eV, and some metals' were off by as large a share or more. A small shift whose initial- and final-state parts nearly cancel can be off by a larger one. A member with unlike atoms of an element gives the sort that its note names. Unless the quantity names an element, that atom can be of another element from one member to the next, as the one that binds comes first. Outside metals each face has its own zero, its vacuum level, so a change of binding energy between faces includes that of their potentials, and spectra wouldn't show it as it stands. Members can differ in their site and coverage, and their own records have the known errors."], "members": [{"member": "bare Cu(111)", "note": "1s of C in SiH3(NiPr2), bonded to H, N and 2 C; its own record has a doubt; its sort is unchecked against measurements. With a hole in every cell the work function is under 2 eV, so the species probably draws too many electrons.", "r²SCAN": 285.68, "RPBE": 285.68, "PBEsol": 285.66}, {"member": "bare Mo(110)", "note": "1s of C in SiH3(NiPr2), bonded to H, N and 2 C; its sort is unchecked against measurements", "r²SCAN": 285.8, "RPBE": 285.76, "PBEsol": 285.78}, {"member": "bare Ru(0001)", "note": "1s of C in SiH3(NiPr2), bonded to H, N and 2 C; the mean of 1 at 285.40 and 1 at 285.35 in r²SCAN; its sort is unchecked against measurements", "r²SCAN": 285.37, "RPBE": 285.34, "PBEsol": 285.32}, {"member": "bare Rh(111)", "note": "1s of C in SiH3(NiPr2) (which has no bond to the surface), bonded to H, N and 2 C; its sort is unchecked against measurements", "r²SCAN": 285.08, "RPBE": 285.04, "PBEsol": 284.98}, {"member": "bare W(110)", "note": "1s of C in SiH3(NiPr2), bonded to H, N and 2 C; its own record has a doubt; its sort is unchecked against measurements. With a hole in every cell the work function is under 2 eV, so the species probably draws too many electrons.", "r²SCAN": 285.76, "RPBE": 285.79, "PBEsol": 285.8}, {"member": "bare Ir(111)", "note": "1s of C in SiH3(NiPr2) (which has no bond to the surface), bonded to H, N and 2 C; its sort is unchecked against measurements", "r²SCAN": 284.61, "RPBE": 284.66, "PBEsol": 284.63}], "agreement": {"margin": 0.1, "all methods": {"on_each_member's_sign": {"agree": 6, "disagree": 0}, "on_each_pair's_order": {"agree": 12, "disagree": 0, "too_close_to_tell": 3}}, "RPBE against r²SCAN": {"on_each_member's_sign": {"agree": 6, "disagree": 0}, "on_each_pair's_order": {"agree": 12, "disagree": 0, "too_close_to_tell": 3}, "mean_difference": -0.005, "mean_absolute_difference_as_percent_of_the_mean_size": 0.0, "mean_absolute_difference_in_changes_between_members_as_percent_of_their_mean_size": 8.3}, "PBEsol against r²SCAN": {"on_each_member's_sign": {"agree": 6, "disagree": 0}, "on_each_pair's_order": {"agree": 13, "disagree": 0, "too_close_to_tell": 2}, "mean_difference": -0.0217, "mean_absolute_difference_as_percent_of_the_mean_size": 0.0, "mean_absolute_difference_in_changes_between_members_as_percent_of_their_mean_size": 11.0}}}, {"quantity": "shift from free SiH3(NiPr2)'s C bonded to H, N and 2 C, in eV", "methods_and_checks": ["Plane-wave PAW DFT in VASP 6.6.1, as the difference of total energies with and without a core hole, corrected on a surface for the hole's periodic images. Each functional takes the same structure, which r²SCAN+rVV10 in our DFT code relaxed, mostly from a learned potential's proposal. Each element's binding energies are tied to one measured line, so the functionals' agreement on their size shows little, and it's their changes between members that test them. The runs have a frozen core, and on our test molecules r²SCAN's 2p shifts of Al, Si, P and S were on average 6 to 7% larger than all-electron PySCF's, by up to 0.6 eV, and some metals' were off by as large a share or more. A small shift whose initial- and final-state parts nearly cancel can be off by a larger one. A member with unlike atoms of an element gives the sort that its note names. Unless the quantity names an element, that atom can be of another element from one member to the next, as the one that binds comes first. Outside metals each face has its own zero, its vacuum level, so a change of binding energy between faces includes that of their potentials, and spectra wouldn't show it as it stands. Members can differ in their site and coverage, and their own records have the known errors."], "members": [{"member": "bare Cu(111)", "note": "1s of C in SiH3(NiPr2), bonded to H, N and 2 C; counted from free SiH3(NiPr2)'s C bonded to H, N and 2 C; its own record has a doubt; its sort is unchecked against measurements. With a hole in every cell the work function is under 2 eV, so the species probably draws too many electrons.", "r²SCAN": -0.82, "RPBE": -0.99, "PBEsol": -0.85}, {"member": "bare Mo(110)", "note": "1s of C in SiH3(NiPr2), bonded to H, N and 2 C; counted from free SiH3(NiPr2)'s C bonded to H, N and 2 C; its sort is unchecked against measurements", "r²SCAN": -0.92, "RPBE": -1.08, "PBEsol": -0.91}, {"member": "bare Ru(0001)", "note": "1s of C in SiH3(NiPr2), bonded to H, N and 2 C; the mean of 1 at -0.95 and 1 at -0.92 in r²SCAN; counted from free SiH3(NiPr2)'s C bonded to H, N and 2 C (the one at 291.40 eV in r²SCAN, 1.47, 1.53 and 1.53 Å from its heavy neighbours) and free SiH3(NiPr2)'s C bonded to H, N and 2 C; its sort is unchecked against measurements", "r²SCAN": -0.94, "RPBE": -1.07, "PBEsol": -0.93}, {"member": "bare Rh(111)", "note": "1s of C in SiH3(NiPr2) (which has no bond to the surface), bonded to H, N and 2 C; counted from free SiH3(NiPr2)'s C bonded to H, N and 2 C; its sort is unchecked against measurements", "r²SCAN": -1.14, "RPBE": -1.27, "PBEsol": -1.16}, {"member": "bare W(110)", "note": "1s of C in SiH3(NiPr2), bonded to H, N and 2 C; counted from free SiH3(NiPr2)'s C bonded to H, N and 2 C; its own record has a doubt; its sort is unchecked against measurements. With a hole in every cell the work function is under 2 eV, so the species probably draws too many electrons.", "r²SCAN": -0.68, "RPBE": -0.81, "PBEsol": -0.72}, {"member": "bare Ir(111)", "note": "1s of C in SiH3(NiPr2) (which has no bond to the surface), bonded to H, N and 2 C; counted from free SiH3(NiPr2)'s C bonded to H, N and 2 C; its sort is unchecked against measurements", "r²SCAN": -1.18, "RPBE": -1.27, "PBEsol": -1.15}], "agreement": {"margin": 0.1, "all methods": {"on_each_member's_sign": {"agree": 6, "disagree": 0}, "on_each_pair's_order": {"agree": 11, "disagree": 0, "too_close_to_tell": 4}}, "RPBE against r²SCAN": {"on_each_member's_sign": {"agree": 6, "disagree": 0}, "on_each_pair's_order": {"agree": 11, "disagree": 0, "too_close_to_tell": 4}, "mean_difference": -0.135, "mean_absolute_difference_as_percent_of_the_mean_size": 14.3, "mean_absolute_difference_in_changes_between_members_as_percent_of_their_mean_size": 14.1}, "PBEsol against r²SCAN": {"on_each_member's_sign": {"agree": 6, "disagree": 0}, "on_each_pair's_order": {"agree": 11, "disagree": 0, "too_close_to_tell": 4}, "mean_difference": -0.00667, "mean_absolute_difference_as_percent_of_the_mean_size": 2.5, "mean_absolute_difference_in_changes_between_members_as_percent_of_their_mean_size": 14.4}}}, {"quantity": "shift from free SiH3(NiPr2)'s C bonded to 3 H and C, in eV", "methods_and_checks": ["Plane-wave PAW DFT in VASP 6.6.1, as the difference of total energies with and without a core hole, corrected on a surface for the hole's periodic images. Each functional takes the same structure, which r²SCAN+rVV10 in our DFT code relaxed, mostly from a learned potential's proposal. Each element's binding energies are tied to one measured line, so the functionals' agreement on their size shows little, and it's their changes between members that test them. The runs have a frozen core, and on our test molecules r²SCAN's 2p shifts of Al, Si, P and S were on average 6 to 7% larger than all-electron PySCF's, by up to 0.6 eV, and some metals' were off by as large a share or more. A small shift whose initial- and final-state parts nearly cancel can be off by a larger one. A member with unlike atoms of an element gives the sort that its note names. Unless the quantity names an element, that atom can be of another element from one member to the next, as the one that binds comes first. Outside metals each face has its own zero, its vacuum level, so a change of binding energy between faces includes that of their potentials, and spectra wouldn't show it as it stands. Members can differ in their site and coverage, and their own records have the known errors."], "members": [{"member": "bare Cu(111)", "note": "1s of C in SiH3(NiPr2), bonded to 3 H and C; counted from free SiH3(NiPr2)'s C bonded to 3 H and C; its own record has a doubt; its sort is unchecked against measurements. With a hole in every cell the work function is under 2 eV, so the species probably draws too many electrons.", "r²SCAN": -0.87, "RPBE": -1.04, "PBEsol": -0.9}, {"member": "bare Mo(110)", "note": "1s of C in SiH3(NiPr2), bonded to 3 H and C; counted from free SiH3(NiPr2)'s C bonded to 3 H and C; its sort is unchecked against measurements", "r²SCAN": -0.64, "RPBE": -0.8, "PBEsol": -0.65}, {"member": "bare Ru(0001)", "note": "1s of C in SiH3(NiPr2), bonded to 3 H and C; counted from free SiH3(NiPr2)'s C bonded to 3 H and C; its sort is unchecked against measurements", "r²SCAN": -1.11, "RPBE": -1.23, "PBEsol": -1.11}, {"member": "bare Rh(111)", "note": "1s of C in SiH3(NiPr2) (which has no bond to the surface), bonded to 3 H and C; counted from free SiH3(NiPr2)'s C bonded to 3 H and C; its sort is unchecked against measurements", "r²SCAN": -1.15, "RPBE": -1.28, "PBEsol": -1.18}, {"member": "bare W(110)", "note": "1s of C in SiH3(NiPr2), bonded to 3 H and C; counted from free SiH3(NiPr2)'s C bonded to 3 H and C; its own record has a doubt; its sort is unchecked against measurements. With a hole in every cell the work function is under 2 eV, so the species probably draws too many electrons.", "r²SCAN": -0.41, "RPBE": -0.45, "PBEsol": -0.4}, {"member": "bare Ir(111)", "note": "1s of C in SiH3(NiPr2) (which has no bond to the surface), bonded to 3 H and C; counted from free SiH3(NiPr2)'s C bonded to 3 H and C; its sort is unchecked against measurements", "r²SCAN": -1.24, "RPBE": -1.33, "PBEsol": -1.21}], "agreement": {"margin": 0.1, "all methods": {"on_each_member's_sign": {"agree": 6, "disagree": 0}, "on_each_pair's_order": {"agree": 12, "disagree": 0, "too_close_to_tell": 3}}, "RPBE against r²SCAN": {"on_each_member's_sign": {"agree": 6, "disagree": 0}, "on_each_pair's_order": {"agree": 12, "disagree": 0, "too_close_to_tell": 3}, "mean_difference": -0.118, "mean_absolute_difference_as_percent_of_the_mean_size": 13.1, "mean_absolute_difference_in_changes_between_members_as_percent_of_their_mean_size": 14.7}, "PBEsol against r²SCAN": {"on_each_member's_sign": {"agree": 6, "disagree": 0}, "on_each_pair's_order": {"agree": 12, "disagree": 0, "too_close_to_tell": 3}, "mean_difference": -0.005, "mean_absolute_difference_as_percent_of_the_mean_size": 2.0, "mean_absolute_difference_in_changes_between_members_as_percent_of_their_mean_size": 7.3}}}, {"quantity": "shift from the substrate's own line, of a surface atom that the species has changed, in eV", "methods_and_checks": ["Plane-wave PAW DFT in VASP 6.6.1, as the difference of total energies with and without a core hole, corrected on a surface for the hole's periodic images. Each functional takes the same structure, which r²SCAN+rVV10 in our DFT code relaxed, mostly from a learned potential's proposal. Each element's binding energies are tied to one measured line, so the functionals' agreement on their size shows little, and it's their changes between members that test them. The runs have a frozen core, and on our test molecules r²SCAN's 2p shifts of Al, Si, P and S were on average 6 to 7% larger than all-electron PySCF's, by up to 0.6 eV, and some metals' were off by as large a share or more. A small shift whose initial- and final-state parts nearly cancel can be off by a larger one. A member with unlike atoms of an element gives the sort that its note names. Unless the quantity names an element, that atom can be of another element from one member to the next, as the one that binds comes first. Outside metals each face has its own zero, its vacuum level, so a change of binding energy between faces includes that of their potentials, and spectra wouldn't show it as it stands. Members can differ in their site and coverage, and their own records have the known errors."], "members": [{"member": "bare Cu(111)", "note": "2p3/2 of surface Cu bonded to H and 9 Cu, and to Si of the species; its sort is unchecked against measurements", "r²SCAN": 0.51, "RPBE": 0.5, "PBEsol": 0.51}, {"member": "bare Mo(110)", "note": "3d5/2 of surface Mo bonded to 10 Mo, and to N and Si of the species; its sort is unchecked against measurements", "r²SCAN": -0.05, "RPBE": -0.08, "PBEsol": -0.07}, {"member": "bare Ru(0001)", "note": "3d5/2 of surface Ru bonded to H and 9 Ru; its sort is unchecked against measurements", "r²SCAN": -0.32, "RPBE": -0.33, "PBEsol": -0.29}, {"member": "bare W(110)", "note": "4f7/2 of surface W bonded to H and 10 W, and to Si of the species; its own record has a doubt; its sort is unchecked against measurements", "r²SCAN": -0.32, "RPBE": -0.3, "PBEsol": -0.3}], "agreement": {"margin": 0.1, "all methods": {"on_each_member's_sign": {"agree": 3, "disagree": 0, "too_close_to_tell": 1}, "on_each_pair's_order": {"agree": 5, "disagree": 0, "too_close_to_tell": 1}}, "RPBE against r²SCAN": {"on_each_member's_sign": {"agree": 3, "disagree": 0, "too_close_to_tell": 1}, "on_each_pair's_order": {"agree": 5, "disagree": 0, "too_close_to_tell": 1}, "mean_difference": -0.0075, "mean_absolute_difference_as_percent_of_the_mean_size": 5.8, "mean_absolute_difference_in_changes_between_members_as_percent_of_their_mean_size": 5.4}, "PBEsol against r²SCAN": {"on_each_member's_sign": {"agree": 3, "disagree": 0, "too_close_to_tell": 1}, "on_each_pair's_order": {"agree": 5, "disagree": 0, "too_close_to_tell": 1}, "mean_difference": 0.0075, "mean_absolute_difference_as_percent_of_the_mean_size": 5.8, "mean_absolute_difference_in_changes_between_members_as_percent_of_their_mean_size": 6.2}}}]}